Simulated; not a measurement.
{"formula": "Sc4CuAl3", "space_group": "P4/mmm", "property": "electric field gradients and quadrupole couplings", "method": {"name": "r²SCAN", "program": "dft", "known_error": "In our tests on 74 crystals, 83 quadrupole couplings of various elements lay typically 10% from the measured ones, and within 25% four times in five, though small ones can be far off."}, "notes": ["The gradients are for atoms at rest. Vzz is the tensor's principal value of largest size. A coupling is the size of eQVzz/h, for the isotope's tabulated quadrupole moment Q (Stone, IAEA, INDC(NDS)-0833, 2021). A site's number counts its element's sites in the structure's order."], "caution": "Some of these results are doubtful; see the notes after them.", "values": {"sites": {"Sc1": {"Vzz_1e21_V_per_m2": 0.14, "asymmetry": 0.0, "isotope": "45Sc", "quadrupole_coupling_size_MHz": 0.75, "highest_NQR_line_MHz": 0.161}, "Sc2": {"Vzz_1e21_V_per_m2": 0.45, "asymmetry": 0.0, "isotope": "45Sc", "quadrupole_coupling_size_MHz": 2.39, "highest_NQR_line_MHz": 0.513}, "Cu": {"Vzz_1e21_V_per_m2": 0.42, "asymmetry": 0.0, "Vzz_axis": "along c", "isotope": "63Cu", "quadrupole_coupling_size_MHz": 2.23, "highest_NQR_line_MHz": 1.11}, "Al1": {"Vzz_1e21_V_per_m2": -1.25, "asymmetry": 0.0, "isotope": "27Al", "quadrupole_coupling_size_MHz": 4.43, "highest_NQR_line_MHz": 1.33}, "Al2": {"Vzz_1e21_V_per_m2": -1.38, "asymmetry": 0.0, "isotope": "27Al", "quadrupole_coupling_size_MHz": 4.87, "highest_NQR_line_MHz": 1.46}}}, "structure": {"cell": {"a": 3.204, "c": 14.625}, "sites": [["Sc", "2g", 0, 0, 0.1111], ["Sc", "2g", 0, 0, 0.3702], ["Cu", "1c", 0.5, 0.5, 0], ["Al", "1d", 0.5, 0.5, 0.5], ["Al", "2h", 0.5, 0.5, 0.24]], "relaxed_in": "r²SCAN", "starting_structure": "a calculated one from the Alexandria database"}, "ground_state": {"method": "r²SCAN", "program": "dft", "energy_above_hull_meV_per_atom": 27, "magnetic_order": "none"}, "notes_on_the_results": {"notes": ["At Cu, a coarser mesh of k-points changes the gradient by 21%.", "By Löwdin's projections, Cu's d orbitals hold 9.69 electrons, and dxy + dx²−y² − (dxz + dyz)/2 − dz² is −0.03, with z along the axis of Vzz. These counts move charge from anions to cations, so they compare only between sites with like neighbours, and to about 0.03 electron. A positive imbalance makes Vzz more positive, but uneven p orbitals, which aren't counted, often outweigh it.", "At Sc1, Sc2, Al1 and Al2, a coarser mesh of k-points may change the gradient by up to a quarter, or by 0.04 × 10²¹ V/m² where it is small."]}, "run_times": {"this_property": ["r²SCAN single point with electric field gradients (8 atoms, 2,592 k-points): 12 s on 16 vCPUs (AMD EPYC).", "r²SCAN single point with electric field gradients (8 atoms, 1,176 k-points): 18 s on 4 vCPUs (AMD EPYC).", "r²SCAN single point (8 atoms, 576 k-points): 15 s on 4 vCPUs (AMD EPYC).", "Together these used 5.4 vCPU-minutes."]}}